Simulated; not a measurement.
{"formula": "Co2HAsO6", "space_group": "P1", "property": "band gap", "method": {"name": "HSE06, without phonons or spin–orbit coupling", "program": "dft", "known_error": "In our tests on 44 magnetic insulators of 3d metals, HSE06 missed the measured gap, mostly an edge of absorption, by 0.7 eV on average, and was usually too wide."}, "notes": ["Whether the gap is direct is judged in the zone of the magnetic cell, which is twice as large as the crystal's primitive cell and folds its bands.", "Excitations within a partly filled d shell can absorb light far below this gap.", "The remaining notes are on the crystal's structure and ground state.", "r²SCAN+U can choose the wrong magnetic order, or give one to a crystal that really has none."], "values": {"band_gap_eV": 2.56, "gap_type": "indirect, but nearly direct", "least_direct_gap_eV": 2.58, "sizes_of_the_largest_moments_within_atomic_spheres_μB": {"Co": 3.05, "O": 0.16}}, "structure": {"cell": {"a": 4.771, "b": 4.798, "c": 5.225, "alpha": 114.07, "beta": 90.65, "gamma": 118.43}, "sites": [["Co", "1a", 0, 0, 0], ["Co", "1a", 0.4461, 0.9164, 0.4474], ["H", "1a", 0.092, 0.4979, 0.7767], ["As", "1a", 0.6624, 0.3501, 0.0425], ["O", "1a", 0.0435, 0.4487, 0.2324], ["O", "1a", 0.2884, 0.1797, 0.7868], ["O", "1a", 0.4009, 0.1537, 0.2406], ["O", "1a", 0.6259, 0.9225, 0.7867], ["O", "1a", 0.7439, 0.7949, 0.2312], ["O", "1a", 0.8967, 0.5178, 0.7803]], "relaxed_in": "r²SCAN+U (U = 2.3 eV on Co)", "starting_structure": "a calculated one from the Alexandria database"}, "ground_state": {"method": "r²SCAN+U", "program": "dft", "energy_above_hull_meV_per_atom": 76, "band_gap_eV": 1.26, "magnetic_order": "antiferromagnetic", "kind_of_order_is_decided_in_this_method": false}, "run_times": {"this_property": ["HSE06 single point with band energies (20 atoms, 48 k-points, bands at 6 k-points, spin-polarised): 2.0 min on 16 vCPUs (Intel Xeon)."]}}